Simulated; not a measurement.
{"formula": "Ag2MgSiSe3S", "space_group": "Cm", "property": "point defect", "of": {"defect": "S vacancy"}, "method": {"name": "HSE06 supercell at one k-point, with the atoms held where r²SCAN left them after a search in PBEsol, and corrected for its size", "program": "VASP 6.6.1, with our DFT code for the band gap and the permittivities, and pydefect 0.10.1 for the correction", "known_error": "Seven anion vacancies' levels were 0.5 eV from measured ones on average."}, "notes": ["Charges from +2 to −2 were calculated, in a supercell of 48 atoms whose images lie 10.8 Å apart. There, at one mean-value k-point, away from Γ, VASP relaxed 14 defect structures with PBEsol, and then, with r²SCAN, the best at each charge that the defect held. A relaxation stops, often at its first step in the second functional, once it is predicted to gain under 4 meV more in the first or 8 meV in the second, and that gain is counted. One that runs out of steps may have up to 50 meV left. The size correction (after Kumagai and Oba) uses a static permittivity of 8.3 to 8.6 by axis.", "Only the nearest neighbours are listed, so longer bonds may be left out.", "The remaining notes are on the crystal's structure and ground state.", "r²SCAN puts Cu's and Ag's filled d levels too high, so such a compound's gap is typically 0.6 to 1.1 eV too narrow, and can close."], "values": {"host_band_gap_eV": 1.9, "stable_charges": [2, 0, -1], "transition_levels": [{"charges": "+2/0", "above_valence_band_eV": 0.49, "below_conduction_band_eV": 1.41}, {"charges": "0/-1", "above_valence_band_eV": 1.62, "below_conduction_band_eV": 0.28}]}, "structure": {"cell": {"a": 7.998, "b": 8.095, "c": 7.183, "beta": 123.52}, "sites": [["Ag", "4b", 0, 0.2327, 0], ["Mg", "2a", 0.4898, 0, 0.482], ["Si", "2a", 1.0006, 0, 0.4858], ["Se", "2a", 0.6573, 0, 0.2548], ["Se", "4b", 0.1082, 0.2273, 0.7121], ["S", "2a", 0.1167, 0, 0.2787]], "relaxed_in": "r²SCAN", "starting_structure": "a calculated one from the Open Quantum Materials Database"}, "ground_state": {"method": "r²SCAN", "program": "our DFT code", "energy_above_hull_meV_per_atom": 54, "magnetic_order": "none"}, "notes_on_the_results": {"notes": ["VASP then ran HSE06 on five of the defect's structures and on the perfect cell, with the atoms held. Those are the states that were stable in r²SCAN or might become so, and the hybrid hasn't tested any other charge. The valence-band top is the perfect cell's highest level, moved by r²SCAN's step from its k-point to the true top, and the gap of 1.9 eV is HSE06's by our DFT code.", "As the Fermi level rises through the gap, the defect's charge goes from +2 to 0, then −1. (+2/0) lies 0.49 eV above the valence-band top and 1.41 eV below the conduction-band bottom. It takes more than one electron at once (negative U), and there the charge +1 lies 0.32 eV higher. (0/−1) lies 1.62 eV above the valence-band top and 0.28 eV below the conduction-band bottom.", "Counting from the valence-band top, the study from r²SCAN's energies, in the same gap, has (+2/0) at 0.40 eV; (0/−1) at 1.59 eV.", "At a charge of +2, one Mg atom nearby moves 1.8 Å away from the site, and then has 5 Se at 2.56 to 3.07 Å, 1 Si at 2.98 Å and 1 Ag at 3.09 Å. At a charge of 0, one Ag atom nearby moves 1.6 Å towards the site, and then has 1 Si at 2.60 Å, 1 Se at 2.64 Å, 1 Ag at 2.66 Å and 1 Mg at 3.15 Å, while one other Ag atom moves 1.6 Å towards the site. At a charge of −1, with one unpaired electron and 58% of the atoms' spin on one Si, two Ag and one Mg, one Ag atom nearby moves 1.5 Å towards the site, and then has 1 Ag at 2.62 Å, 1 Se at 2.64 Å, 1 Si at 2.70 Å and 1 Mg at 2.88 Å, while one other Ag atom moves 1.5 Å towards the site."]}, "run_times": {"this_property": ["Our DFT code, r²SCAN single point (8 atoms, 60 k-points): 12 s on 4 vCPUs (AMD EPYC).", "Our DFT code, HSE06 single point with band energies (8 atoms, 75 k-points, bands at 1 k-point): 1.7 min on 16 vCPUs (AMD EPYC).", "Our DFT code, r²SCAN single point with band energies (8 atoms, 100 k-points, bands at 4 k-points): 18 s on 4 vCPUs (AMD EPYC).", "Our DFT code, r²SCAN DFPT Γ-point phonons, permittivity and Born charges with their ground state (8 atoms, 128 k-points, further k-points of its own for the field's response): 88 s on 16 vCPUs (AMD EPYC).", "pydefect, finite-size charge corrections, 19 runs: 2 to 3 s each on 4 vCPUs, summing to 42 s.", "Its runs, timed or not, include those on the perfect crystal, and the semilocal search for the defect's structures."]}}